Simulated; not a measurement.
{"formula": "NaLi3FeH6", "space_group": "R-3m", "property": "relaxed structure and formation energy", "method": {"name": "r²SCAN", "program": "dft", "known_error": "On compounds other than oxides and halides in our tests, it missed measured formation enthalpies by 0.06 eV per atom and volumes by 1.6% on average. Its competing phases and elements may have used any of our builds. Put on one zero, their energies agreed within 0.13 meV per atom in nine of ten, but about one magnetic run in fifty ended in another state."}, "notes": ["A learned potential took the relaxation's first steps, and DFT finished it. No distortion of lower symmetry was looked for, except any that an order of spins or orbitals brings, so the crystal may be unstable against one.", "The hull is built from a list of measured and predicted phases of these elements, in the same method. Most of those were relaxed by a learned potential and then loosely by DFT, which in a few left the potential's cell as it was.", "In our tests the cohesive energies of 22 transition metals missed by 0.4 eV per atom on average, and a compound carries its elements' errors in proportion.", "The formation energy leaves out zero-point energy, which matters with so much hydrogen.", "Our list of phases has no other structure of this formula, so none was compared.", "The gap in r²SCAN is typically 20 to 30% too narrow, by our tests."], "structure": {"cell": {"a": 7.733, "c": 5.932}, "sites": [["Na", "3a", 0, 0, 0], ["Li", "9e", 0.5, 0, 0], ["Fe", "3b", 0, 0, 0.5], ["H", "18h", 0.0997, 0.9003, 0.6517]], "relaxed_in": "r²SCAN", "before_relaxation": {"source": "a calculated one, made by putting other elements into a structure from the Materials Project or the Crystallography Open Database and relaxing it with the learned potential PET-OMat", "space_group": "R-3m", "cell": {"a": 7.788, "c": 5.913}, "sites": [["Na", "3a", 0, 0, 0], ["Li", "9e", 0.5, 0, 0], ["Fe", "3b", 0, 0, 0.5], ["H", "18h", 0.0992, 0.9008, 0.6526]]}}, "values": {"formation_energy_eV_per_atom": -0.363, "energy_above_hull_meV_per_atom": 0, "cohesive_energy_eV_per_atom": 2.59, "band_gap_eV": 1.98, "gap_is_direct": false, "least_direct_gap_eV": 2.18, "density_g_per_cm3": 1.71, "volume_Å3_per_atom": 9.31, "magnetic_order": "none", "dimensions_of_bonding": 3, "is_polar": false, "nearest_neighbours_Å": {"Fe–H": 1.61, "Li–H": 1.95, "Na–H": 2.46}, "neighbours": {"Na": "6 H at 2.46 Å", "Li": "6 H (4 at 1.95 and 2 at 2.09 Å)", "Fe": "6 H at 1.61 Å [FeH₆ octahedron]", "H": "1 Fe at 1.61 Å, 3 Li (2 at 1.95 and 1 at 2.09 Å) and 1 Na at 2.46 Å"}, "shortest_distances_of_other_pairs_Å": {"Li–Fe": 2.44, "Na–Fe": 2.97, "Na–Li": 2.98, "Li–Li": 2.98}, "lowest_mixture_of_other_formulas": [{"formula": "Li4FeH6", "space_group": "R-3c", "share_of_atoms": 0.75, "formation_energy_eV_per_atom": -0.402, "structure_is_by_analogy": true}, {"formula": "Na3FeH7", "space_group": "P4_2/mnm", "share_of_atoms": 0.125, "formation_energy_eV_per_atom": -0.223, "structure_is_from": "OQMD"}, {"formula": "NaH", "space_group": "Fm-3m", "share_of_atoms": 0.114, "formation_energy_eV_per_atom": -0.288, "structure_is_from": "the Materials Project"}, {"formula": "Fe", "share_of_atoms": 0.011}], "energy_above_that_mixture_meV_per_atom": -1}, "notes_on_the_results": {"notes": ["Through its 6 H, Na shares faces with 2 Fe, edges with 6 Li, and corners with 6 Li. Through its 6 H, Li shares faces with 2 Fe, edges with 2 Na and 4 Li, and corners with 2 Na and 4 Li (Li–H–Li 166°). Through its 6 H, Fe shares faces with 2 Na and 6 Li.", "The formation energy is relative to bcc Na, bcc Li, ferromagnetic bcc Fe and H₂ molecules.", "No moments survive from a start with parallel spins.", "The band gap is indirect, from a point near k = (0, 0, 0.4) to the zone-boundary point k = (0, 1, 0.5). The least direct gap lies at the zone-boundary point k = (0, 1, 0.5). Here k is in the reciprocal axes of the conventional cell."]}, "run_times": {"relaxation_and_ground_state": ["r²SCAN single point, 2 runs (11 atoms): 6 s (100 k-points, spin-polarised) and 7 s (448 k-points) on 4 vCPUs.", "r²SCAN relaxation (11 atoms, 100 k-points, 7 steps): 8 s on 4 vCPUs (AMD EPYC).", "r²SCAN single point with band energies, 2 runs (11 atoms, 100 k-points): 5 s (bands at 27 k-points) and 8 s (bands at 105 k-points) on 4 vCPUs (AMD EPYC).", "Together these used 2.3 vCPU-minutes."]}}